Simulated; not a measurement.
{"formula": "Ag2Zn2Mo3O12", "space_group": "P1", "property": "effective masses", "method": {"name": "r²SCAN without spin–orbit coupling or phonons, as the bare bands' conductivity masses, averaged over each edge's carriers at 300 K", "program": "The DFT code and BoltzTraP2 26.3.1"}, "notes": ["A carrier's mass is the harmonic mean over directions.", "The distance to the next band is the least at one k-point, among the states within 0.1 eV of the edge.", "A density-of-states mass gives the effective density of states at 300 K, and can lie under the conductivity mass where a band isn't parabolic.", "Values are capped at 50 mₑ. A heavier mass is only rough, and the interpolation's noise can make it far too light.", "Coordinates of k are in the reciprocal axes of the conventional cell.", "The remaining notes are on the crystal's structure and ground state.", "r²SCAN puts Cu's and Ag's filled d levels too high, so such a compound's gap is typically 0.8 to 1.5 eV too narrow, and can close."], "caution": "Some of these results are doubtful; see the notes after them.", "values": {"electron_mass_mₑ": 4.6, "electron_masses_by_direction_mₑ": {"at 2° from [101]": 2.3, "at 28° from [10−1]": 6.1, "at 19° from the normal to the ac plane": 20}, "electron_density_of_states_mass_mₑ": 5.2, "effective_density_of_conduction_states_at_300_K_per_cm3": 2.9e+20, "conduction_bottom_at": "zone-boundary point k = (0, 0.5, 0)", "distance_to_the_next_conduction_band_eV": 0.16, "hole_mass_mₑ": 10, "hole_masses_by_direction_mₑ": {"at 4° from [101]": 5.9, "at 18° from [10−1]": 8.9, "at 2° from the normal to the ac plane": "over 50"}, "hole_density_of_states_mass_mₑ": 7.2, "effective_density_of_valence_states_at_300_K_per_cm3": 4.9e+20, "valence_top_at": "zone-boundary point k = (0, 0.5, −0.5)", "distance_to_the_next_valence_band_eV": 0.09}, "structure": {"cell": {"a": 6.99, "b": 8.678, "c": 10.314, "alpha": 107.79, "beta": 104.95, "gamma": 103.58}, "sites": [["Ag", "1a", 0, 0, 0], ["Ag", "1a", 0.1476, 0.163, 0.6979], ["Ag", "1a", 0.3227, 0.2962, 0.289], ["Ag", "1a", 0.6434, 0.1427, 0.6338], ["Zn", "1a", 0.0291, 0.6076, 0.7453], ["Zn", "1a", 0.2881, 0.6809, 0.536], ["Zn", "1a", 0.6301, 0.4455, 0.1223], ["Zn", "1a", 0.6929, 0.8431, 0.1623], ["Mo", "1a", 0.0764, 0.3955, 0.0045], ["Mo", "1a", 0.2514, 0.8955, 0.2786], ["Mo", "1a", 0.4442, -0.0218, 0.8783], ["Mo", "1a", 0.5367, 0.5528, 0.8082], ["Mo", "1a", 0.7763, 0.7321, 0.4739], ["Mo", "1a", 0.8729, 0.3083, 0.4051], ["O", "1a", -0.0164, 0.665, 0.5592], ["O", "1a", -0.0009, 0.8724, 0.1591], ["O", "1a", 0.1069, 0.515, 0.8965], ["O", "1a", 0.127, 0.4165, 0.4131], ["O", "1a", 0.1885, 0.8713, 0.8693], ["O", "1a", 0.2186, 0.7784, 0.3883], ["O", "1a", 0.3269, 0.4244, 0.1276], ["O", "1a", 0.3356, 0.627, 0.7254], ["O", "1a", 0.3885, 0.114, 0.3967], ["O", "1a", 0.4054, 0.8271, 0.178], ["O", "1a", 0.4456, 0.9372, 0.6979], ["O", "1a", 0.4513, 0.3281, 0.7167], ["O", "1a", 0.4937, 0.1993, 0.9638], ["O", "1a", 0.5398, 0.6332, 0.4909], ["O", "1a", 0.5832, 0.5917, -0.0045], ["O", "1a", 0.636, 0.9177, -0.0158], ["O", "1a", 0.6849, 0.3737, 0.3007], ["O", "1a", 0.74, 0.6976, 0.2882], ["O", "1a", 0.7714, 0.6426, 0.7857], ["O", "1a", 0.8188, 0.0881, 0.3168], ["O", "1a", 0.8446, 0.954, 0.5672], ["O", "1a", 0.8771, 0.3502, 0.5874], ["O", "1a", 0.9102, 0.4497, 0.0992], ["O", "1a", 0.9599, 0.1757, 0.8805]], "relaxed_in": "r²SCAN", "starting_structure": "a calculated one from the Materials Project"}, "ground_state": {"method": "r²SCAN", "program": "dft", "energy_above_hull_meV_per_atom": 3, "magnetic_order": "none"}, "notes_on_the_results": {"notes": ["Holes, whose edge lies at the zone-boundary point k = (0, 0.5, −0.5): 5.91 mₑ at 4° from [101], 8.94 at 18° from [10−1] and 110 at 2° from the normal to the ac plane, with a harmonic mean of 10.3. Their density-of-states mass, with all bands and valleys, is 7.22 mₑ. At the edge's own wavevector, the next band lies 0.21 eV lower. Among the states within 0.1 eV of the edge, that vertical distance falls to about 0.09 eV.", "The remaining notes are on the crystal's structure and ground state.", "The crystal's relaxation moved far from the starting structure."], "on_the_method": {"known_error": "We have no test on bands as narrow as its electrons' and holes', whose masses depend strongly on the functional, and whose real carriers often hop as small polarons."}}, "run_times": {"this_property": ["r²SCAN single point with band energies, 4 runs (38 atoms, 24 k-points): from 51 s (bands at 62 k-points) to 4.5 min (bands at 320 k-points) on 16 vCPUs (AMD EPYC), summing to 12 min.", "BoltzTraP2, band interpolation and Boltzmann transport (38 atoms, 8 bands, 332 irreducible k-points): 5 s on 4 vCPUs (AMD EPYC).", "Together these used 3.1 vCPU-hours."]}}